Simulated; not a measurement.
{"formula": "BaCu2Se2", "space_group": "Pnma", "property": "point defect", "of": {"defect": "As on Se's site", "site": ["Se", "4c", 0.4788, 0.25, 0.8309]}, "method": {"name": "r²SCAN supercell at one k-point, searched from several starting structures in PBEsol, corrected for its size, and set against HSE06's band edges", "program": "VASP 6.6.1, with our DFT code for the band edges and the permittivity, and pydefect 0.10.1 for the correction", "known_error": "Twenty-four acceptors' levels were 0.26 eV from measured ones on average, and mostly too deep; formation energies were 0.5 eV off for Schottky and Frenkel pairs, nearly all in halides, and a like calculation of neutral oxygen vacancies was 0.8 eV off."}, "notes": ["Only the nearest neighbours are listed, so longer bonds may be left out.", "The remaining notes are on the crystal's structure and ground state.", "r²SCAN puts Cu's and Ag's filled d levels too high, so such a compound's gap is typically 0.6 to 1.1 eV too narrow, and can close."], "caution": "Some of these results are doubtful; see the notes after them.", "values": {"host_band_gap_eV": 1.69, "stable_charges": [0, -1], "further_charges_may_be_stable": true, "transition_levels": [{"charges": "0/-1", "above_valence_band_eV": null, "below_conduction_band_eV": null}], "formation_energy_with_fermi_level_at_valence_band_top_eV": {"0": null, "-1": 1.5}, "formation_energy_with_fermi_level_in_mid_gap_eV": 0.66, "growth_for_these_energies": {"favours_the_defect": "most", "chemical_potentials_from_elements_at_0_K_eV": {"As": -0.04, "Se": -0.48}, "in_equilibrium_with": ["elemental Cu", "solid Cu₃Se₂ from the Materials Project", "solid CuAsSe from the Materials Project"]}}, "structure": {"cell": {"a": 9.576, "b": 4.198, "c": 10.783}, "sites": [["Ba", "4c", 0.2414, 0.25, 0.1772], ["Cu", "4c", 0.0555, 0.25, 0.8885], ["Cu", "4c", 0.0783, 0.25, 0.4572], ["Se", "4c", 0.341, 0.25, 0.4608], ["Se", "4c", 0.4788, 0.25, 0.8309]], "relaxed_in": "r²SCAN", "starting_structure": "a measured one from the Crystallography Open Database"}, "ground_state": {"method": "r²SCAN", "program": "our DFT code", "energy_above_hull_meV_per_atom": 1, "magnetic_order": "none"}, "notes_on_the_results": {"notes": ["Charges from +3 to −1 were calculated, in a supercell of 60 atoms whose images lie 9.6 Å apart. There, at one mean-value k-point, away from Γ, VASP relaxed 15 defect structures with PBEsol, and then, with r²SCAN, the best at each charge that the defect held. A relaxation stops, often at its first step in the second functional, once it is predicted to gain under 4 meV more in the first or 8 meV in the second, and that gain is counted. One that runs out of steps may have up to 50 meV left. The size correction (after Kumagai and Oba) uses a static permittivity of 15.8 to 17.5 by axis. Of two sites it is on the one that is lowest at a charge of −1, by 0.19 eV in PBEsol. Its other charges were started only there, and on another site its levels may differ.", "Aligned by the mean electrostatic potential, HSE06's valence-band top lies 0.58 eV below r²SCAN's, and its conduction-band bottom 0.12 eV above r²SCAN's, whose gap is 0.98 eV with the supercell's settings. Unless it is said below, a deep level stays put while those edges move, so its depth changes by that edge's shift.", "The level (0/−1) isn't settled: at a charge of 0, the search for a trapped hole found only one that has at most a quarter of its orbital on any one atom, and whose depth this method can't give. It isn't known whether the defect can turn positive.", "At a charge of −1, it has 4 Cu at 2.40 to 2.45 Å and 4 Ba at 3.31 to 3.40 Å, where Se had 4 Cu at 2.48 to 2.56 Å and 4 Ba at 3.41 Å.", "These further numbers aren't settled. A state at a charge of 0 isn't counted, since a carrier might trap itself more deeply. If it is counted, then by r²SCAN's own states, at +1, 0 and −1, (0/−1) lies 0.04 eV above the valence-band top. A carrier in a wide orbital is counted from its band edge there, and moves with it from r²SCAN to HSE06. The energy of a hole in a wide orbital depends on the cell. At its one k-point, the perfect crystal's highest filled level lies 0.22 eV below the valence-band top. At a charge of 0 the search for a trapped hole found one that is bound by 0.08 eV, but only 16% of it lies on its leading atom. The distortion that traps the hole costs 0.41 eV, so that its light would peak at 1.19 eV.", "These numbers aren't settled, and are only for information. With the Fermi level at the valence-band top, the formation energy came out at 1.48 eV or less at a charge of 0. A bound isn't a run's energy, but that of the next charge with a weakly bound carrier added.", "With the Fermi level at the valence-band top, the formation energy is 1.64 eV at a charge of +1. By these runs that charge is never stable, and in a larger cell the defect may not keep it.", "With the Fermi level less than 0.19 eV below the conduction-band bottom its energy is below zero, so it would form until it had pushed the Fermi level back.", "The remaining notes are on the crystal's structure and ground state.", "An estimate puts this formula's other structure higher. It rests on a stored DFT result in our DFT code's r²SCAN+D3, shifted by a fit to the scale of our DFT code's r²SCAN. Only the shift depends on a structure that a learned potential relaxed."]}, "run_times": {"this_property": ["Our DFT code, r²SCAN single point (20 atoms, 24 k-points): 17 s on 4 vCPUs (AMD EPYC).", "Our DFT code, HSE06 single point (20 atoms, 63 k-points): 2.5 min on 32 vCPUs (AMD EPYC).", "Our DFT code, r²SCAN single point with band energies (20 atoms, 63 k-points, bands at 4 k-points): 33 s on 4 vCPUs (AMD EPYC).", "Our DFT code, r²SCAN DFPT Γ-point phonons, permittivity and Born charges with their ground state (20 atoms, 60 k-points, 220-point k-mesh for the density and further k-points of its own for the field's response): 11 min on 16 vCPUs (AMD EPYC).", "pydefect, finite-size charge corrections, 19 runs: 2 to 4 s each on 4 vCPUs, summing to 46 s.", "Its runs, timed or not, include those on the perfect crystal, and any on an element, but not those behind its hull of competing phases."]}}